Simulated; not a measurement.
{"material": "anatase TiO₂ with 4 Zn for Ti and 8 Ta for Ti in 12 formula units, in the lowest arrangement found, stress-free", "wanted": "its permittivity, soft modes and gap, as a capacitor's dielectric", "series": ["anatase TiO₂ with 4 M for Ti and 8 Ta for Ti in 12 formula units, in the lowest arrangement found, stress-free: M changes", "anatase TiO₂ with n times 1 Zn for Ti and 2 Ta for Ti, in the lowest arrangement found, stress-free: the share changes", "anatase TiO₂ with 4 Zn for Ti and 8 M for Ti in 12 formula units, in the lowest arrangement found, stress-free: M changes", "anatase TiO₂ with 4 Zn for Ti in 12 formula units, made neutral, in the lowest arrangement found, stress-free: what makes it neutral changes"], "method": "Plane-wave PAW DFT in VASP 6.6.1 (a patched build, r10), at 0 K and without spin, in a neutral periodic cell, Zn₄Ta₈O₂₄. It has a cutoff of 600 eV, mostly the GW potentials, a correction for Pulay stress, and 16 k-points, moved a quarter of a step off Γ. The learned potential PET-MAD relaxed all 32 distinct arrangements of the added and missing atoms. It then searched for distortions from 206 shaken starts, and PBEsol relaxed its lowest 5 minima and went on from the lowest. The arrangements had two searches, of which the second and longer favoured symmetric ones, and replaced the first only if PBEsol put it 3 meV per formula unit lower. As the cell repeats, its added Ta and Zn atoms form an endless network of sites under 4 Å apart. Each functional relaxed the atoms and the lattice itself, and went on downhill wherever a vibration at Γ was unstable, alone or with a strain, whose stiffness was taken from the learned potential. So only distortions with this cell's period were tried. Force constants are by central differences: along all 105 directions in PBEsol, and along the soft and polar ones (22 in r²SCAN+rVV10 and 19 in the LDA) in the others, with PBEsol's between the rest. Optical permittivities and Born charges are by perturbation theory, which VASP doesn't have for meta-GGAs. So each permittivity that is labelled r²SCAN+rVV10 has that functional's structure and forces, but PBEsol's optical part and Born charges on that structure. For fields of 1 MV/cm, the atoms are relaxed at fixed strain under the field's forces on their zero-field Born charges, with the symmetry that the field leaves. Gaps are on a finer mesh through Γ. A hybrid's is for the r²SCAN+rVV10 structure, as PBEsol's gap there plus the hybrid's change from it on a coarse mesh. The dielectric-dependent hybrid is PBE0 with its share of exact exchange set to 1 over PBEsol's mean optical permittivity there. In r²SCAN+rVV10 the force on an atom of Zn has a numerical ripple as it crosses the real-space grid. That was measured by sliding the whole crystal rigidly, at one k-point, and taken off the force constants, though some of it remains in the structure and in the values in a field. ", "definitions": "Permittivities are relative and at fixed strain, for one domain with classical ions at 0 K, and have no part from moving walls, hopping defects or carriers. a, b and c are the conventional axes of the ideal anatase structure, as this cell deforms them. Where it shears them, values along a, b and c are along the three perpendicular directions that lie nearest to them. A mean is a third of the trace. A numerical range is for every force constant being 0.1 eV/Å² stiffer or softer, and a permittivity is given as over a value where a direction that carries a dipole is too flat to resolve. The permittivity between two fields is the change in electric displacement over the change in field, each applied to the relaxed cell. An axis's soft mode is the lowest transverse vibration that gives at least a tenth of the ions' permittivity along it, or else the one that gives most. Where several give about a tenth, a slight change in the forces can change which that is. A negative frequency is an imaginary one. A polar distortion is one that allows a polarisation which the ions on their ideal sites wouldn't, and may be only a dopant's off-centring. Shifts are from the nearest ideal sites, less the anions' mean shift. Their polarisation has no part from the electrons, and includes that of the atoms that move around a dopant or vacancy, which isn't ferroelectricity. Space groups hold within 0.012 Å, and coordinations are Hoppe's effective ones. A cell's framework is the bonds of the cations on Ti's sites, up to 1.3 times each one's mean length. The cell counts as its phase while it keeps most of the ideal framework's bonds, gains few others, and keeps roughly its shape, so it may be tilted, distorted, or rebuilt around a dopant.", "known_errors": ["Against measurements, where the first method is judged by marks that were set beforehand. In these checks alone, a cell with any polar distortion counts as having a 1/ε of 0, since none of the measured crystals is ferroelectric.", "1/ε of rutile, anatase, SnO₂ and GeO₂ at room temperature, in r²SCAN+rVV10, PBEsol and the LDA: 7 values are off by a mean 27%, 31% and 21%, or with signs −23%, −31% and −19% (mark 20%). That misses.", "1/ε of rutile, titanates and BaZrO₃ under 50 K, in r²SCAN+rVV10, PBEsol and the LDA: 6 values are off by a mean 32%, 49% and 31%, or with signs −27%, −49% and −2.7% (mark 20%). That misses.", "1/ε between undoped oxides or their axes, in r²SCAN+rVV10, PBEsol and the LDA: 20 changes are off by 23%, 24% and 26% of their mean size (mark 50%); the sign is right in 20, 20 and 20 of 20 (mark 80%). That passes. Scored again afterwards, with each polar cell's own permittivity: 20 changes are off by 24%, 26% and 26% of their mean size; the sign is right in 20, 19 and 20 of 20.", "1/ε with doping or alloying, in rutile, perovskites and MgO, where Al in rutile has only a sign, in r²SCAN+rVV10, PBEsol and the LDA: 7 changes are off by 132%, 122% and 136% of their mean size (mark 50%); the sign is right in 8, 5 and 7 of 10 (mark 80%). That misses. Scored again afterwards, with each polar cell's own permittivity: 7 changes are off by 62%, 72% and 63% of their mean size; the sign is right in 8, 6 and 7 of 10.", "SrTiO₃'s permittivity between ±1 MV/cm at room temperature, from a fit that is probably extrapolated, and which of two directions in rutile a field lowers more, in r²SCAN+rVV10, PBEsol and the LDA: 1 value is off by 39%, 54% and 17%, or with signs 39%, 54% and 17% (mark 30%); the sign is right in 1, 1 and 1 of 1 (mark 100%). That misses.", "Undoped oxides' soft modes at room temperature, in r²SCAN+rVV10, PBEsol and the LDA: 11 values are off by a mean 17%, 27% and 15%, or with signs −14%, −27% and −9% (mark 15%). That misses.", "Undoped oxides' lattice constants at room temperature, in r²SCAN+rVV10, PBEsol and the LDA: 12 values are off by a mean 0.2%, 0.3% and 1.2%, or with signs −0.2%, −0.3% and −1.2% (mark 0.5%). That passes.", "Undoped oxides' optical permittivity, which for the first method is PBEsol's on its structure, in r²SCAN+rVV10, PBEsol and the LDA: 7 values are off by a mean 15%, 16% and 15%, or with signs 15%, 16% and 15% (mark 10%). That misses.", "Undoped oxides' gaps, mostly optical ones, in HSE06, the dielectric-dependent hybrid, r²SCAN+rVV10, PBEsol and the LDA: 18 values are off by a mean 8%, 6%, 29%, 42% and 40%, or with signs −2.6%, 3.0%, −29%, −42% and −40% (mark 10%); 11 changes are off by 38%, 20%, 38%, 48% and 43% of their mean size (mark 50%); the sign is right in 10, 11, 10, 9 and 10 of 11 (mark 80%). That passes.", "A ferroelectric cell's permittivity is that of one frozen domain. So a dopant or strain that makes it more polar can lower it here, and yet raise it at room temperature, by bringing the Curie point nearer. No such permittivity has a check against measurements.", "A finer k-mesh moved a soft mode's force constant by up to 0.1 eV/Å² in rutile, anatase and SrTiO₃, which is about 3% of a permittivity of 100, and 30% of one of 1,000. Equivalent axes can differ by as much. Four cases were repeated whole on finer meshes, which moved their gaps by under 1%.", "In the first 63 repeats in Quantum ESPRESSO, with other potentials, PBEsol's 1/ε differed by a median 3%. Soft crystals differed more: KTaO₃'s permittivity was about 330 here and 2,500 there, and BaO's 109 and 75.", "A doped cell is one arrangement, and not an average over them. So the arrangement, and the cell's shape, can decide the sign of a change, and of a trend with the share.", "The learned potential slightly favours polar forms. Of the first 135 cells that were searched again from another seed, two ended lower, by 1 and 4 meV per formula unit. "], "static_permittivity_along_a_b_c": {"r²SCAN+rVV10": [19.7, 25.3, 17.3], "PBEsol": [19.7, 26.7, 18.5], "LDA": [18.1, 24.2, 17.3]}, "mean_static_permittivity": {"r²SCAN+rVV10": 20.8, "PBEsol": 21.6, "LDA": 19.9}, "optical_permittivity_along_a_b_c": {"PBEsol on the r²SCAN+rVV10 structure": [4.87, 5.0, 4.59], "PBEsol": [4.86, 4.98, 4.59], "LDA": [4.91, 5.03, 4.63]}, "along b (the most polarisable axis in PBEsol)": {"static_permittivity's_numerical_range": {"r²SCAN+rVV10": [25.0, 25.7], "PBEsol": [26.2, 27.4], "LDA": [23.9, 24.6]}, "permittivity_between_fields_of_±1_MV_per_cm": {"r²SCAN+rVV10": 25.4, "PBEsol": 26.7, "LDA": 24.2}, "polarisation_gained_in_each_field_uC_per_cm2": {"r²SCAN+rVV10": [2.16, 2.16], "PBEsol": [2.27, 2.27], "LDA": [2.06, 2.06]}, "energy_stored_in_each_field_J_per_cm3": {"r²SCAN+rVV10": [1.08, 1.08], "PBEsol": [1.13, 1.13], "LDA": [1.03, 1.03]}}, "soft_mode_along_a_b_c_per_cm": {"r²SCAN+rVV10": [238, 181, 162], "PBEsol": [230, 173, 155], "LDA": [235, 176, 163]}, "its_share_of_the_ions'_permittivity": {"r²SCAN+rVV10": [0.14, 0.12, 0.14], "PBEsol": [0.13, 0.15, 0.15], "LDA": [0.12, 0.13, 0.12]}, "the_cell's_lowest_and_highest_optical_vibration_per_cm": {"PBEsol": [51, 932]}, "gap_eV": {"r²SCAN+rVV10": 3.26, "PBEsol": 2.85, "LDA": 2.74, "HSE06": 4.41, "dielectric-dependent hybrid": 4.77}, "dielectric-dependent_hybrid's_share_of_exact_exchange": 0.207, "space_group": {"r²SCAN+rVV10": "P-1", "PBEsol": "P-1", "LDA": "P-1"}, "a_b_c_A": {"r²SCAN+rVV10": [3.857, 3.876, 10.206], "PBEsol": [3.848, 3.872, 10.319], "LDA": [3.818, 3.843, 10.214]}, "angles_deg": {"r²SCAN+rVV10": [90.3, 89.4, 90.1], "PBEsol": [90.3, 89.6, 90.1], "LDA": [90.3, 89.6, 90.0]}, "volume_per_formula_unit_A3": {"r²SCAN+rVV10": 38.13, "PBEsol": 38.43, "LDA": 37.47}, "what_explains_them_in_r²SCAN+rVV10": {"by_element": {"Ta": {"mean_bond_A": 1.97, "shortest_bond_A": 1.853, "coordination": 5.7, "largest_shift_A": 0.1, "mean_PBEsol_born_charge_along_a_b_c_e": [6.52, 7.11, 5.93]}, "Zn": {"mean_bond_A": 2.067, "shortest_bond_A": 1.953, "coordination": 5.3, "largest_shift_A": 0.12, "mean_PBEsol_born_charge_along_a_b_c_e": [2.76, 2.47, 2.72]}, "O": {"largest_shift_A": 0.29, "mean_PBEsol_born_charge_along_a_b_c_e": [-2.63, -2.78, -2.43]}}, "framework's_bonds": {"ideal": 72, "lost": 0, "new": 0}, "valence_edge": {"over_the_mean_potential_at_the_oxygen_cores_eV": 122.85, "elements'_shares": {"O": 0.67, "Zn": 0.26, "Ta": 0.07}}, "conduction_edge": {"over_the_mean_potential_at_the_oxygen_cores_eV": 126.11, "elements'_shares": {"Ta": 0.9, "O": 0.1}}}, "changes": {"from": "anatase TiO₂, stress-free", "1000 over the mean static permittivity": {"r²SCAN+rVV10": 27.1, "PBEsol": 26.9, "LDA": 27.9, "methods_agree_on_the_sign": "yes"}, "the permittivity between fields of ±1 MV/cm along the most polarisable axis": {"r²SCAN+rVV10": -31.9, "PBEsol": -35.9, "LDA": -28.9, "methods_agree_on_the_sign": "yes"}, "the gap, in eV": {"r²SCAN+rVV10": 0.71, "PBEsol": 0.71, "LDA": 0.63, "HSE06": 0.72, "dielectric-dependent hybrid": 1.27, "methods_agree_on_the_sign": "yes"}}, "r²SCAN+rVV10_structure": {"cell_A": [[7.713, -0.004, 0.039], [1.949, 5.799, 5.097], [1.956, -5.828, 5.128]], "fractional_positions": {"Ta": "0.9953 0.3374 0.6763; 0.9926 0.9952 0.9938; 0.9953 0.6610 0.3380; 0.3797 0.0890 0.4120; 0.4972 0.6679 0.3361; 0.3797 0.4126 0.0737; 0.3824 0.7548 0.7562; 0.8778 0.0821 0.4139", "Zn": "0.4971 0.3341 0.6716; 0.5077 0.9909 0.9859; 0.8779 0.4159 0.0784; 0.8673 0.7591 0.7641", "O": "0.1067 0.1180 0.4587; 0.1065 0.4747 0.1283; 0.3963 0.5572 0.8853; 0.2685 0.2753 0.6217; 0.4719 0.2247 0.8960; 0.6124 0.1088 0.4510; 0.3815 0.2357 0.2366; 0.3898 0.8737 0.5389; 0.2683 0.6320 0.2913; 0.2709 0.9489 0.9523; 0.4684 0.5560 0.5460; 0.5925 0.4716 0.1397; 0.1041 0.8011 0.7977; 0.4644 0.8859 0.2262; 0.9031 0.5253 0.8540; 0.7825 0.2784 0.6103; 0.9787 0.1928 0.8647; 0.9066 0.1940 0.2040; 0.9106 0.8641 0.5238; 0.7626 0.6412 0.2990; 0.7689 0.9568 0.9797; 0.9935 0.5143 0.5134; 0.6061 0.7932 0.7703; 0.9852 0.8763 0.2111"}}, "run_times": ["a search with the learned potential PET-MAD (36 atoms): 162 s on 16 vCPUs (Intel Xeon).", "a search with the learned potential PET-MAD (36 atoms): 354 s on 32 vCPUs (AMD EPYC).", "PBEsol relaxation in VASP, 6 runs (36 atoms): 263 to 753 s each on 32 vCPUs (AMD EPYC, Intel Xeon).", "PBEsol forces on displaced atoms in VASP, 12 runs (36 atoms): 798 to 2,038 s each on 32 vCPUs (AMD EPYC, Intel Xeon).", "r²SCAN+rVV10 relaxation in VASP, 2 runs (36 atoms): 1,125 to 1,626 s each on 32 vCPUs (AMD EPYC).", "PBEsol permittivity and Born charges by perturbation theory in VASP, 2 runs (36 atoms): 2,306 to 2,804 s each on 32 vCPUs (AMD EPYC, Intel Xeon).", "r²SCAN+rVV10 forces on displaced atoms in VASP, 8 runs (36 atoms): 849 to 2,208 s each on 32 vCPUs (AMD EPYC, Intel Xeon).", "r²SCAN+rVV10 forces on a crystal that slides across the grid in VASP, 4 runs (36 atoms): 633 to 2,216 s each on 16 vCPUs (AMD EPYC, Intel Xeon).", "r²SCAN+rVV10 relaxation under constant forces in VASP, 3 runs (36 atoms): 800 to 2,266 s each on 32 vCPUs (AMD EPYC, Intel Xeon).", "r²SCAN+rVV10 levels on a fine mesh in VASP (36 atoms): 771 s on 32 vCPUs (AMD EPYC).", "PBEsol relaxation under constant forces in VASP (36 atoms): 318 s on 32 vCPUs (Intel Xeon).", "PBEsol levels on a fine mesh in VASP, 2 runs (36 atoms): 590 to 771 s each on 32 vCPUs (AMD EPYC).", "LDA relaxation in VASP (36 atoms): 1,197 s on 32 vCPUs (AMD EPYC).", "LDA forces on displaced atoms in VASP, 3 runs (36 atoms): 1,049 to 1,164 s each on 32 vCPUs (AMD EPYC, Intel Xeon).", "LDA permittivity and Born charges by perturbation theory in VASP (36 atoms): 2,423 s on 32 vCPUs (AMD EPYC).", "LDA relaxation under constant forces in VASP (36 atoms): 868 s on 32 vCPUs (AMD EPYC).", "LDA levels on a fine mesh in VASP (36 atoms): 407 s on 32 vCPUs (AMD EPYC).", "HSE06 single point in VASP (36 atoms): 2,292 s on 32 vCPUs (Intel Xeon).", "dielectric-dependent hybrid single point in VASP (36 atoms): 1,703 s on 32 vCPUs (AMD EPYC)."]}